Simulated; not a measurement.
{"material": "amorphous Ge₄₀Te₃₁S₂₉", "family": "selector and phase-change alloys", "design": {"base": "Ge", "second": "S", "second_percent": 29, "third": "Te", "third_percent": 31, "fourth": null, "fourth_percent": 0}, "nominal_atomic_percent": {"Ge": 40.0, "S": 29.0, "Te": 31.0}, "method": "One cell of this glass, which learned potentials quenched from the melt and DFT then relaxed. One cell's values scatter about the glass's. The melts were cooled under a load, which was chosen to bring six trial glasses near their measured densities. So fast a quench leaves more disorder than a real glass has, and the composition may really crystallise or unmix. VASP then calculated the cells in r²SCAN+rVV10 at one k-point, without spin. A cell counts as relaxed if no force is over 0.15 eV/Å. A learned potential proposes how the ions follow a strain or a field, and directions in which it slides are pinned. That can leave one cell's modulus a fifth too high. The moduli are Voigt's averages, an upper bound. Neighbours are counted within 0.4 Å of the sum of their covalent radii but not across four-membered rings, and their means are over the atoms. The mean bond length averages each kind of bond's median. The formation energy is from the elements' crystals and molecules, whose runs had their own cutoff and k-meshes, with no correction. The electrons' responses are plain r²SCAN's. The spectrum is of independent electrons on a finer mesh, with the empty bands raised by HSE06's shift. Tauc's line is fitted where α is 100,000 to 400,000 per cm. The index is at 1550 nm, from that spectrum alone. The index leaves out the defects' absorption, below the Tauc gap or under 0.25 eV in r²SCAN. A nearly gapless cell's index can be a fifth from the others'.", "check_against_measurements": {"summary": "Against measurements on chalcogenide films and glasses, this method's mean error, and its root-mean-square error in a change, were: density 3% low and 4% (32 cases, and 1 with no value); Young's modulus 14% low and 20% (32 cases); index 7% high and 11% (18 cases); dielectric constant κ 4% high and 24% (8 cases, and 2 with no value); Tauc gap 22% low and 29% (27 cases). Over amorphous materials of all sorts, they were 1% high and 2% for 50 bond lengths, and 1% high and 13% for 53 coordination numbers. Between like materials the Tauc gap did no better than predicting no change. There were too few cases to judge dielectric constant κ. No formation energy or thermal conductivity was compared.", "properties": {"density": {"bar": "met", "least_change_taken_as_resolved": "10%"}, "Young's modulus": {"bar": "missed, with an error in a change of 20%, against a bar of 13% and 44% for predicting no change", "least_change_taken_as_resolved": "22%"}, "refractive index": {"bar": "missed, with an error in a change of 11%, against a bar of 3.5% and 22% for predicting no change", "least_change_taken_as_resolved": "13%"}, "mean bond length": {"bar": "missed, with an error in a change of 2.7% among films, against a bar of 2% and 22% for predicting no change", "least_change_taken_as_resolved": "4%"}, "mean coordination number": {"bar": "missed, with an error in a change of 13% (15% among films), against a bar of 10% and 69% for predicting no change", "least_change_taken_as_resolved": "17%"}}, "failed": {"Tauc gap, between like materials": "an error in a change of 29%, against a bar of 9% and 24% for predicting no change"}}, "atoms_in_the_cell": {"Ge": 40, "S": 29, "Te": 31}, "density_g_per_cm3": 4.399, "youngs_modulus_gpa": 24.768, "mean_coordination": 2.84, "mean_bond_length_angstrom": 2.485, "formation_energy_ev_per_atom": -0.091, "static_dielectric_constant": 17.478, "refractive_index": 3.292, "tauc_gap_ev": 0.807, "bulk_modulus_gpa": 17.6, "shear_modulus_gpa": 9.786, "electronic_dielectric_constant": 10.051, "hse06_gap_between_levels_at_gamma_ev": 0.992, "failures": [], "structure_from_the_learned_potential": {"cubic_cell_side_angstrom": 14.266, "positions_angstrom": {"Ge": [[4.306, 12.058, 12.537], [5.007, 1.727, 9.411], [0.363, 8.037, 1.502], [3.093, 4.155, 7.718], [6.021, 1.603, 13.921], [9.5, 3.389, 11.082], [9.587, 10.295, 9.62], [13.027, 7.913, 4.554], [7.689, 11.126, 8.115], [6.16, 4.74, 11.866], [5.121, 10.167, 5.785], [8.314, 9.014, 0.651], [4.946, 8.406, 13.677], [9.548, 13.77, 8.927], [12.91, 12.286, 8.367], [11.889, 5.0, 3.399], [9.443, 8.387, 11.552], [0.777, 3.121, 1.741], [12.057, 1.551, 6.814], [11.174, 5.44, 10.765], [6.274, 3.043, 5.771], [13.734, 8.344, 10.057], [1.724, 11.207, 8.825], [5.304, 11.564, 8.942], [12.392, 8.044, 8.028], [13.007, 3.066, 12.199], [7.085, 13.761, 11.591], [13.444, 0.402, 3.361], [9.306, 4.304, 6.177], [3.975, 4.844, 1.055], [12.707, 10.688, 2.299], [0.574, 11.793, 1.862], [5.815, 13.424, 4.898], [7.717, 6.282, 2.897], [4.982, 5.922, 7.78], [2.917, 9.031, 8.493], [6.266, 2.16, 3.483], [13.688, 4.438, 0.038], [0.13, 0.263, 13.982], [7.1, 12.707, 1.356]], "S": [[8.348, 6.794, 0.66], [10.913, 2.418, 12.646], [0.862, 12.431, 13.996], [4.202, 11.868, 6.913], [0.241, 6.745, 3.344], [12.6, 8.88, 1.027], [7.762, 0.555, 9.766], [6.432, 11.627, 11.473], [0.575, 11.901, 7.086], [5.245, 0.784, 11.832], [10.201, 12.315, 10.488], [7.22, 9.66, 6.479], [7.904, 3.774, 12.845], [11.037, 1.133, 8.813], [2.547, 4.182, 2.652], [11.057, 6.994, 4.37], [4.925, 9.395, 9.388], [6.277, 9.981, 0.27], [8.794, 12.832, 7.05], [14.246, 2.438, 3.755], [13.986, 7.558, 6.561], [11.569, 3.636, 6.35], [8.121, 2.325, 6.739], [9.578, 9.902, 13.314], [13.038, 10.141, 4.452], [0.968, 13.302, 3.445], [1.788, 1.473, 0.614], [6.021, 5.256, 5.787], [13.103, 4.29, 10.334]], "Te": [[6.21, 7.307, 11.687], [3.008, 9.716, 12.606], [1.124, 6.433, 13.84], [10.483, 11.959, 2.017], [4.551, 13.676, 0.863], [4.066, 0.771, 3.372], [8.393, 0.071, 13.72], [1.76, 7.103, 9.821], [12.189, 0.561, 1.081], [14.189, 0.823, 11.505], [2.691, 2.968, 10.006], [11.451, 5.416, 0.683], [9.346, 4.045, 3.419], [14.021, 10.898, 10.607], [4.082, 1.915, 6.585], [4.435, 7.293, 1.705], [6.509, 4.095, 9.356], [11.19, 10.265, 7.402], [0.329, 1.569, 7.445], [11.593, 13.938, 5.068], [3.773, 4.014, 12.813], [7.994, 0.247, 3.277], [3.251, 13.007, 10.056], [12.187, 7.624, 12.019], [5.155, 11.229, 3.457], [6.436, 4.068, 1.735], [9.04, 9.851, 3.012], [0.618, 4.266, 6.878], [10.407, 6.481, 8.461], [3.301, 8.304, 6.014], [2.154, 9.823, 2.252]]}}, "structure_relaxed_by_dft": {"cubic_cell_side_angstrom": 14.327, "positions_angstrom": {"Ge": [[4.457, 12.051, 12.662], [5.23, 1.519, 9.193], [0.383, 8.002, 1.553], [3.124, 4.231, 7.827], [6.215, 1.759, 13.897], [9.541, 3.349, 11.167], [9.695, 10.348, 9.666], [13.096, 7.895, 4.604], [7.771, 11.207, 8.209], [6.04, 4.641, 11.747], [5.172, 10.313, 5.86], [8.357, 9.012, 0.591], [4.947, 8.419, 13.731], [9.705, 13.858, 9.021], [12.999, 12.392, 8.253], [11.896, 4.964, 3.395], [9.529, 8.46, 11.604], [0.705, 3.105, 1.858], [12.143, 1.604, 6.853], [11.143, 5.523, 10.959], [6.258, 3.092, 5.658], [13.796, 8.437, 10.095], [1.763, 11.302, 8.885], [5.419, 11.618, 9.052], [12.437, 8.084, 8.088], [12.955, 3.039, 12.337], [7.194, 13.833, 11.696], [13.581, 0.349, 3.456], [9.308, 4.364, 6.17], [3.455, 5.067, 0.785], [12.749, 10.701, 2.337], [0.556, 11.788, 1.851], [5.821, 13.619, 4.88], [7.725, 6.289, 2.798], [5.143, 5.915, 7.85], [2.97, 9.136, 8.554], [6.299, 2.278, 3.33], [13.615, 4.316, 0.156], [0.109, 0.264, 14.094], [7.032, 12.711, 1.407]], "S": [[8.343, 6.799, 0.528], [10.851, 2.378, 12.795], [0.851, 12.494, 14.059], [4.29, 11.992, 7.053], [0.264, 6.726, 3.405], [12.694, 8.874, 1.063], [8.073, 0.683, 10.015], [6.58, 11.688, 11.477], [0.696, 12.079, 7.112], [5.373, 0.807, 11.838], [10.38, 12.353, 10.527], [7.292, 9.804, 6.517], [7.758, 3.623, 12.822], [11.161, 1.196, 8.865], [2.467, 4.236, 2.654], [11.122, 6.978, 4.427], [5.003, 9.441, 9.45], [6.313, 10.009, 0.184], [8.836, 12.972, 7.172], [0.094, 2.358, 3.911], [14.064, 7.636, 6.625], [11.593, 3.64, 6.29], [8.059, 2.372, 6.732], [9.657, 9.972, 13.39], [13.192, 10.126, 4.475], [1.033, 13.292, 3.431], [1.755, 1.547, 0.6], [5.977, 5.304, 5.756], [13.051, 4.303, 10.502]], "Te": [[6.149, 7.224, 11.715], [3.065, 9.787, 12.584], [1.058, 6.312, 13.925], [10.461, 11.918, 2.155], [4.525, 13.705, 0.844], [4.096, 0.816, 3.29], [8.436, 0.019, 13.877], [1.81, 7.234, 9.91], [12.274, 0.543, 1.207], [14.076, 0.775, 11.613], [2.871, 2.654, 9.964], [11.423, 5.439, 0.674], [9.306, 4.067, 3.388], [14.043, 11.02, 10.562], [4.023, 2.041, 6.553], [4.426, 7.328, 1.705], [6.607, 3.997, 9.266], [11.236, 10.289, 7.4], [0.37, 1.639, 7.407], [11.806, 13.896, 5.256], [3.616, 3.865, 12.529], [7.995, 0.239, 3.223], [3.35, 13.029, 10.197], [12.265, 7.739, 12.072], [5.087, 11.382, 3.524], [6.116, 4.287, 1.734], [8.985, 9.771, 3.002], [0.609, 4.393, 7.105], [10.462, 6.515, 8.568], [3.357, 8.434, 6.076], [2.209, 9.805, 2.133]]}}, "run_times": ["melt and quench on a learned NEP in LAMMPS, and an anneal on PET-MAD-S 1.6, 6 runs (100 atoms): 952 to 2,401 s each on 4 vCPUs (AMD EPYC).", "r²SCAN+rVV10 relaxation in VASP, 6 runs (100 atoms): 838 to 1,718 s each on 16 vCPUs (AMD EPYC, Intel Xeon).", "r²SCAN response to a field in VASP, 4 runs (100 atoms): 2,607 to 3,549 s each on 16 vCPUs (AMD EPYC).", "r²SCAN+rVV10 force constants in VASP, 4 runs (100 atoms): 312 to 833 s each on 16 vCPUs (AMD EPYC, Intel Xeon).", "r²SCAN+rVV10 elastic constants in VASP, 6 runs (100 atoms): 1,106 to 1,718 s each on 16 vCPUs (AMD EPYC).", "HSE06 levels in VASP, 4 runs (100 atoms): 155 to 277 s each on 16 vCPUs (AMD EPYC, Intel Xeon).", "r²SCAN optical spectrum in VASP, 4 runs (100 atoms): 691 to 909 s each on 16 vCPUs (AMD EPYC)."]}